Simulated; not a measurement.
{"material": "rutile TiO₂ with 2 Al for Ti and 1 O vacancy in 16 formula units, in the lowest arrangement found, as a (101) film strained 50% of the way to the lattice of SnO₂", "wanted": "its permittivity, soft modes and gap, as a capacitor's dielectric", "series": ["rutile TiO₂ with 2 Al for Ti and 1 O vacancy in 16 formula units, in the lowest arrangement found, as a (hkl) film strained 50% of the way to the lattice of SnO₂: the film's plane changes", "rutile TiO₂ with 2 Al for Ti and 1 O vacancy in 16 formula units, in the lowest arrangement found, as a (101) film strained 50% of the way to the lattice of an electrode: the electrode changes", "rutile TiO₂ with 2 Al for Ti and 1 O vacancy in 16 formula units, in the lowest arrangement found, as a (101) film strained towards the lattice of SnO₂: the share of the misfit changes", "rutile TiO₂ with n times 2 Al for Ti and 1 O vacancy, in the lowest arrangement found, as a (101) film strained 50% of the way to the lattice of SnO₂: the share changes"], "method": "Plane-wave PAW DFT in VASP 6.6.1 (a patched build, r10), at 0 K and without spin, in a neutral periodic cell, Ti₁₄Al₂O₃₁. It has a cutoff of 600 eV, mostly the GW potentials, a correction for Pulay stress, and 8 k-points, moved a quarter of a step off Γ. The learned potential PET-MAD relaxed all 44 distinct arrangements of the added and missing atoms, and the film keeps the stress-free cell's. It then searched for distortions from 33 shaken starts, and PBEsol relaxed its lowest 2 minima and went on from the lowest. The arrangements had two searches, of which the second and longer favoured symmetric ones, and replaced the first only if PBEsol put it 3 meV per formula unit lower. Each functional relaxed the atoms and the lattice itself, and went on downhill wherever a vibration at Γ was unstable, alone or with a strain, whose stiffness was taken from the learned potential. So only distortions with this cell's period were tried. The film is a bulk cell with no surfaces, which can stretch and shear out of its plane. Its strain is counted from the stress-free cell's lattice in the same functional, with the shear that its dopants' order gives it, and is positive in tension. The electrode gives only its lattice, which is relaxed in that functional without spin. The misfit is between the two crystals' lattices, each averaged to its ideal phase's symmetry. Force constants are by central differences: along all 138 directions in PBEsol, and along the soft and polar ones (19 in r²SCAN+rVV10 and 19 in the LDA) in the others, with PBEsol's between the rest. Optical permittivities and Born charges are by perturbation theory, which VASP doesn't have for meta-GGAs. So each permittivity that is labelled r²SCAN+rVV10 has that functional's structure and forces, but PBEsol's optical part and Born charges on that structure. For fields of 1 MV/cm, the atoms are relaxed at fixed strain under the field's forces on their zero-field Born charges, with the symmetry that the field leaves. Gaps are on a finer mesh through Γ. A hybrid's is for the r²SCAN+rVV10 structure, as PBEsol's gap there plus the hybrid's change from it on a coarse mesh. The dielectric-dependent hybrid is PBE0 with its share of exact exchange set to 1 over PBEsol's mean optical permittivity there.", "definitions": "Permittivities are relative and at fixed strain, for one domain with classical ions at 0 K, and have no part from moving walls, hopping defects or carriers. a, b and c are the conventional axes of the ideal rutile structure, as this cell deforms them. Where it shears them, values along a, b and c are along the three perpendicular directions that lie nearest to them. A mean is a third of the trace. A numerical range is for every force constant being 0.1 eV/Å² stiffer or softer, and a permittivity is given as over a value where a direction that carries a dipole is too flat to resolve. The permittivity between two fields is the change in electric displacement over the change in field, each applied to the relaxed cell. An axis's soft mode is the lowest transverse vibration that gives at least a tenth of the ions' permittivity along it, or else the one that gives most. Where several give about a tenth, a slight change in the forces can change which that is. Even with no strain, a film's plane can split equal vibrations, and so their share. A negative frequency is an imaginary one. A polar distortion is one that allows a polarisation which the ions on their ideal sites wouldn't, and may be only a dopant's off-centring. Shifts are from the nearest ideal sites, less the anions' mean shift. Their polarisation has no part from the electrons, and includes that of the atoms that move around a dopant or vacancy, which isn't ferroelectricity. Space groups hold within 0.012 Å, and coordinations are Hoppe's effective ones. A cell's framework is the bonds of the cations on Ti's sites, up to 1.3 times each one's mean length. The cell counts as its phase while it keeps most of the ideal framework's bonds, gains few others, and keeps roughly its shape, so it may be tilted, distorted, or rebuilt around a dopant.", "known_errors": ["Against measurements, where the first method is judged by marks that were set beforehand. In these checks alone, a cell with any polar distortion counts as having a 1/ε of 0, since none of the measured crystals is ferroelectric.", "1/ε of rutile, anatase, SnO₂ and GeO₂ at room temperature, in r²SCAN+rVV10, PBEsol and the LDA: 7 values are off by a mean 27%, 31% and 21%, or with signs −23%, −31% and −19% (mark 20%). That misses.", "1/ε of rutile, titanates and BaZrO₃ under 50 K, in r²SCAN+rVV10, PBEsol and the LDA: 6 values are off by a mean 32%, 49% and 31%, or with signs −27%, −49% and −2.7% (mark 20%). That misses.", "1/ε between undoped oxides or their axes, in r²SCAN+rVV10, PBEsol and the LDA: 20 changes are off by 23%, 24% and 26% of their mean size (mark 50%); the sign is right in 20, 20 and 20 of 20 (mark 80%). That passes. Scored again afterwards, with each polar cell's own permittivity: 20 changes are off by 24%, 26% and 26% of their mean size; the sign is right in 20, 19 and 20 of 20.", "That misses. Scored again afterwards, with each polar cell's own permittivity: 7 changes are off by 62%, 72% and 63% of their mean size; the sign is right in 8, 6 and 7 of 10.", "Anatase's soft mode under strain, with no measurement on strained rutile, in r²SCAN+rVV10, PBEsol and the LDA: 3 changes are off by 113%, 121% and 62% of their mean size (mark 50%); the sign is right in 3, 3 and 3 of 3 (mark 100%). That misses.", "SrTiO₃'s permittivity between ±1 MV/cm at room temperature, from a fit that is probably extrapolated, and which of two directions in rutile a field lowers more, in r²SCAN+rVV10, PBEsol and the LDA: 1 value is off by 39%, 54% and 17%, or with signs 39%, 54% and 17% (mark 30%); the sign is right in 1, 1 and 1 of 1 (mark 100%). That misses.", "Undoped oxides' soft modes at room temperature, in r²SCAN+rVV10, PBEsol and the LDA: 11 values are off by a mean 17%, 27% and 15%, or with signs −14%, −27% and −9% (mark 15%). That misses.", "Lattice constants from rutile to RuO₂, IrO₂ and SnO₂, in r²SCAN+rVV10, PBEsol and the LDA: 6 changes are off by 10%, 17% and 16% of their mean size (mark 20%); the sign is right in 6, 6 and 6 of 6 (mark 100%). That passes.", "Undoped oxides' lattice constants at room temperature, in r²SCAN+rVV10, PBEsol and the LDA: 12 values are off by a mean 0.2%, 0.3% and 1.2%, or with signs −0.2%, −0.3% and −1.2% (mark 0.5%). That passes.", "Undoped oxides' optical permittivity, which for the first method is PBEsol's on its structure, in r²SCAN+rVV10, PBEsol and the LDA: 7 values are off by a mean 15%, 16% and 15%, or with signs 15%, 16% and 15% (mark 10%). That misses.", "Undoped oxides' gaps, mostly optical ones, in HSE06, the dielectric-dependent hybrid, r²SCAN+rVV10, PBEsol and the LDA: 18 values are off by a mean 8%, 6%, 29%, 42% and 40%, or with signs −2.6%, 3.0%, −29%, −42% and −40% (mark 10%); 11 changes are off by 38%, 20%, 38%, 48% and 43% of their mean size (mark 50%); the sign is right in 10, 11, 10, 9 and 10 of 11 (mark 80%). That passes.", "Undoped rutile TiO₂ is much too soft here. Its permittivity in r²SCAN+rVV10 is about 270 along a and 440 along c, against a measured 90 and 167 at room temperature, and 115 and 251 at 4 K (Samara and Peercy). So it probably turns polar too readily with strain or dopants. In PBEsol even the stress-free crystal distorts, by its vibration at (½, ½, ¼), which the real one doesn't.", "A ferroelectric cell's permittivity is that of one frozen domain. So a dopant or strain that makes it more polar can lower it here, and yet raise it at room temperature, by bringing the Curie point nearer. No such permittivity has a check against measurements.", "A finer k-mesh moved a soft mode's force constant by up to 0.1 eV/Å² in rutile, anatase and SrTiO₃, which is about 3% of a permittivity of 100, and 30% of one of 1,000. Equivalent axes can differ by as much. Four cases were repeated whole on finer meshes, which moved their gaps by under 1%.", "In the first 63 repeats in Quantum ESPRESSO, with other potentials, PBEsol's 1/ε differed by a median 3%. Soft crystals differed more: KTaO₃'s permittivity was about 330 here and 2,500 there, and BaO's 109 and 75.", "A doped cell is one arrangement, and not an average over them. So the arrangement, and the cell's shape, can decide the sign of a change, and of a trend with the share.", "The learned potential slightly favours polar forms. Of the first 135 cells that were searched again from another seed, two ended lower, by 1 and 4 meV per formula unit. "], "doubts": ["Some of these results are doubtful; see the notes after them."], "static_permittivity_along_a_b_c": {"r²SCAN+rVV10": [80.3, 86.1, 148], "PBEsol": [91.3, 96.1, 120], "LDA": [81.5, 86.1, 152]}, "principal_static_permittivities": {"r²SCAN+rVV10": [64.0, 84.8, 166], "PBEsol": [52.0, 151], "LDA": [75.6, 81.4, 162]}, "optical_permittivity_along_a_b_c": {"PBEsol on the r²SCAN+rVV10 structure": [5.98, 5.99, 7.47], "PBEsol": [5.89, 5.89, 7.3], "LDA": [6.05, 6.06, 7.54]}, "normal to the film": {"static_permittivity's_numerical_range": {"r²SCAN+rVV10": [131, 149], "PBEsol": [116, 130], "LDA": [127, 142]}, "permittivity_between_fields_of_±1_MV_per_cm": {"r²SCAN+rVV10": 211, "PBEsol": 238, "LDA": 208}, "polarisation_gained_in_each_field_uC_per_cm2": {"r²SCAN+rVV10": [9.5, 27.61], "PBEsol": [8.83, 33.2], "LDA": [8.95, 27.8]}, "energy_stored_in_each_field_J_per_cm3": {"r²SCAN+rVV10": [4.37, 6.1], "PBEsol": [4.13, 4.84], "LDA": [4.09, 4.73]}}, "soft_mode_along_a_b_c_per_cm": {"r²SCAN+rVV10": [86, 86, 86], "PBEsol": [77, 77, 86], "LDA": [88, 88, 88]}, "its_share_of_the_ions'_permittivity": {"r²SCAN+rVV10": [0.16, 0.13, 0.3], "PBEsol": [0.29, 0.29, 0.16], "LDA": [0.26, 0.2, 0.25]}, "the_cell's_lowest_and_highest_optical_vibration_per_cm": {"PBEsol": [77, 862]}, "gap_eV": {"r²SCAN+rVV10": 2.42, "PBEsol": 2.1, "LDA": 2.03, "HSE06": 3.62, "dielectric-dependent hybrid": 3.47}, "dielectric-dependent_hybrid's_share_of_exact_exchange": 0.154, "space_group": {"r²SCAN+rVV10": "P1, whose arrangement is itself polar", "PBEsol": "P1, whose arrangement is itself polar", "LDA": "P1, whose arrangement is itself polar"}, "a_b_c_A": {"r²SCAN+rVV10": [4.644, 4.658, 2.929], "PBEsol": [4.661, 4.675, 2.92], "LDA": [4.615, 4.631, 2.898]}, "angles_deg": {"r²SCAN+rVV10": [89.9, 92.1, 88.9], "PBEsol": [89.9, 92.2, 88.8], "LDA": [89.9, 92.3, 88.9]}, "volume_per_formula_unit_A3": {"r²SCAN+rVV10": 31.65, "PBEsol": 31.79, "LDA": 30.94}, "mean_polar_shift_of_Ti_along_a_b_c_A": {"r²SCAN+rVV10": [0.015, 0.022, 0.044], "PBEsol": [0.011, 0.022, 0.06], "LDA": [0.018, 0.025, 0.042]}, "as_a_film": {"normal_along_a_b_c": [0.54, -0.01, 0.84], "electrode's_a_c_A": {"r²SCAN+rVV10": [4.747, 3.201], "PBEsol": [4.769, 3.211], "LDA": [4.724, 3.192]}, "strain_of_a_c_that_sets_the_plane_percent": {"r²SCAN+rVV10": [1.96, 4.43], "PBEsol": [2.06, 4.75], "LDA": [2.08, 4.8]}, "mean_stress_in_the_plane_GPa": {"r²SCAN+rVV10": 7.1, "PBEsol": 6.7, "LDA": 7.6}, "energy_over_the_stress-free_cell_meV_per_formula_unit": {"r²SCAN+rVV10": 34.7, "PBEsol": 34.5, "LDA": 39.1}}, "what_explains_them_in_r²SCAN+rVV10": {"by_element": {"Al": {"mean_bond_A": 1.916, "shortest_bond_A": 1.855, "coordination": 5.9, "largest_shift_A": 0.08, "mean_PBEsol_born_charge_along_a_b_c_e": [3.9, 3.91, 3.52]}, "Ti": {"mean_bond_A": 1.941, "shortest_bond_A": 1.737, "coordination": 5.4, "largest_shift_A": 0.4, "mean_PBEsol_born_charge_along_a_b_c_e": [5.24, 5.26, 6.94]}, "O": {"largest_shift_A": 0.16, "mean_PBEsol_born_charge_along_a_b_c_e": [-2.62, -2.63, -3.36]}}, "framework's_bonds": {"ideal": 93, "lost": 0, "new": 0}, "cations_on_the_sites_beside_each_anion_vacancy": ["Ti Ti Ti"], "valence_edge": {"over_the_mean_potential_at_the_oxygen_cores_eV": 122.68, "elements'_shares": {"O": 0.97}}, "conduction_edge": {"over_the_mean_potential_at_the_oxygen_cores_eV": 125.1, "elements'_shares": {"Ti": 0.94, "O": 0.06}}}, "changes": {"from": "rutile TiO₂ with 2 Al for Ti and 1 O vacancy in 16 formula units, in the lowest arrangement found, as a (101) film at 0% biaxial strain", "1000 over the static permittivity normal to the film": {"r²SCAN+rVV10": 5.7, "PBEsol": 4.2, "LDA": 4.4, "methods_agree_on_the_sign": "yes"}, "1000 over the mean static permittivity": {"r²SCAN+rVV10": 6.8, "PBEsol": 3.9, "LDA": 4.3, "methods_agree_on_the_sign": "yes"}, "the permittivity between fields of ±1 MV/cm normal to the film": {"r²SCAN+rVV10": 24.0, "PBEsol": 3.0, "LDA": 33.0, "methods_agree_on_the_sign": "too close to tell"}, "the gap, in eV": {"r²SCAN+rVV10": 0.11, "PBEsol": 0.09, "LDA": 0.1, "HSE06": 0.11, "dielectric-dependent hybrid": 0.17, "methods_agree_on_the_sign": "yes"}}, "second_code": {"method": "PBEsol in Quantum ESPRESSO 7.5, with PseudoDojo's norm-conserving potentials at 100 Ry, on VASP's PBEsol structure and k-points. It has its own optical permittivity, Born charges and forces, with the ions free only along VASP's responses to fields. A negative inverse means that this structure is unstable there.", "1000_over_each_principal_static_permittivity": {"VASP": [6.6, 9.5, 19.2], "Quantum ESPRESSO": [6.9, 10.0, 19.6]}, "mean_optical_permittivity": {"VASP": 6.36, "Quantum ESPRESSO": 6.28}, "its_pressure_less_VASP's_GPa": -0.5}, "r²SCAN+rVV10_structure": {"cell_A": [[4.655, 4.714, 5.715], [4.718, 4.698, -5.999], [-4.566, 4.601, -5.715]], "fractional_positions": {"Al": "0.1220 0.3663 0.0009; 0.3662 0.1253 0.0002", "Ti": "0.0122 0.0132 0.0002; 0.1235 0.8677 0.4956; 0.0042 0.4827 0.5106; 0.3730 0.6188 0.4942; 0.2486 0.2381 0.4990; 0.6290 0.3636 0.5049; 0.4949 0.9913 0.4928; 0.8783 0.1127 0.5062; 0.2746 0.7638 0.0004; 0.6308 0.9187 0.9996; 0.4686 0.4707 0.9999; 0.9139 0.6310 0.0010; 0.7616 0.2729 0.0002; 0.7494 0.7374 0.5012", "O": "0.0956 0.0972 0.4987; 0.2188 0.2769 0.6980; 0.4698 0.0275 0.6995; 0.0217 0.4749 0.2990; 0.1124 0.5893 0.9995; 0.2740 0.2218 0.3017; 0.1498 0.1524 0.0006; 0.3347 0.3372 0.9987; 0.5875 0.1154 0.9983; 0.0309 0.9689 0.8072; 0.2889 0.7202 0.8079; 0.1510 0.6531 0.5016; 0.3427 0.8497 0.4940; 0.5293 0.4801 0.8080; 0.2210 0.7778 0.1930; 0.4002 0.4048 0.4989; 0.5962 0.5967 0.4998; 0.7768 0.2221 0.8071; 0.4809 0.5321 0.1912; 0.6503 0.1541 0.5003; 0.8490 0.3438 0.5044; 0.7165 0.2869 0.1925; 0.9662 0.0303 0.1933; 0.7174 0.7742 0.7012; 0.9686 0.5258 0.6973; 0.5236 0.9735 0.3013; 0.4041 0.9123 0.9995; 0.7704 0.7254 0.2978; 0.8395 0.8404 0.9986; 0.9080 0.4061 0.0014; 0.9011 0.9023 0.5027"}}, "notes_on_the_results": {"doubts": ["The dopants have one of several orientations to the film, the same at every strain. In the stress-free cell, PBEsol's permittivity is 254 normal to this plane, and 218 to 254 over the planes that are equivalent without dopants or distortions.", "In r²SCAN+rVV10, PBEsol and the LDA a field of 1 MV/cm seems to switch the cell to another polarisation or form, which may even lie slightly lower, so the permittivity between the fields includes that jump, and may not be reversible.", "In r²SCAN+rVV10, PBEsol and the LDA the cell is polar, so its permittivity may be a frozen ferroelectric's, and far from that at room temperature."]}, "run_times": ["a search with the learned potential PET-MAD, 3 runs (12 to 47 atoms): 35 to 302 s each on 16 vCPUs (AMD EPYC, Intel Xeon).", "a search with the learned potential PET-MAD (47 atoms): 489 s on 32 vCPUs (AMD EPYC).", "PBEsol permittivity and Born charges by perturbation theory in Quantum ESPRESSO (47 atoms): 8,345 s on 32 vCPUs (Intel Xeon).", "PBEsol forces on displaced atoms in Quantum ESPRESSO, 3 runs (47 atoms): 1,612 to 2,132 s each on 32 vCPUs (Intel Xeon)."]}